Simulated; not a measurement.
{"formula": "Ba2MoO5", "space_group": "I4mm", "property": "second-order optical susceptibility", "method": {"name": "r²SCAN perturbation theory to third order, for the electrons at low frequency with the ions held", "program": "The DFT code, with our own scripts for the figures over directions", "known_error": "In our tests on 17 crystals with gaps over 1.5 eV in r²SCAN, a main entry was typically 15% from the one measured with infrared light and at worst 3 times it, in NaNO₂, and small entries were far rougher."}, "notes": ["The response has local fields but no excitons, and keeps r²SCAN's own gap, which is about 3.5 eV on its k-mesh, though a mesh can miss the band edges.", "d is half of χ⁽²⁾, in Voigt's notation with x, y and z along a, b and c. Symmetry, and Kleinman's at low frequency, gives the entries that aren't listed, and all change sign in the inverted crystal.", "A powder's d is Kurtz and Perry's root mean square over orientations, which ignores phase matching. The largest d is a size, without its sign.", "Miller's ratio is the powder's d over the cube of the mean linear susceptibility.", "The remaining notes are on the crystal's structure and ground state.", "In a wide-gap oxide of Ti, V, Nb, Ta, Mo or W, the gap in r²SCAN is typically 0 to 15% below the measured edge of absorption, by our tests."], "caution": "The crystal's structure or ground state is in some doubt; see the notes after the results.", "structure": {"cell": {"a": 6.161, "c": 7.734}, "sites": [["Ba", "4b", 0, 0.5, 0], ["Mo", "2a", 0, 0, 0.254], ["O", "2a", 0, 0, 0.4802], ["O", "8c", 0.2087, 0.2087, 0.1916]], "relaxed_in": "r²SCAN", "starting_structure": "a calculated one from the Alexandria database"}, "values": {"powder_d_pm_per_V": 1.35, "largest_d_with_pump_and_harmonic_polarised_alike_pm_per_V": 2.01, "light_polarised_for_that_d": "along c", "d_pm_per_V": {"d33": 2.01, "d31": 0.83}, "refractive_indices_for_light_polarised": {"across c": 1.884, "along c": 1.787}, "miller_ratio_pm_per_V": 0.094}, "ground_state": {"method": "r²SCAN", "program": "dft", "energy_above_hull_meV_per_atom": 96, "magnetic_order": "none"}, "notes_on_the_results": {"notes": ["The remaining notes are on the crystal's structure and ground state.", "In a separate calculation of its elastic constants at 0 K, a strain lowered the structure's energy, so it came out mechanically unstable. These values are for it undistorted.", "The crystal lies 96 meV per atom above another structure of this formula, one built by analogy with a form of Ba₂IrO₅, in space group Pna2_1."]}, "run_times": {"this_property": ["r²SCAN DFPT Raman tensors and χ⁽²⁾ with their ground state (8 atoms, 3×3×3 k-mesh, 5×5×5 k-mesh for the density and further k-points of its own for the field's response): 18 s on 16 vCPUs (AMD EPYC)."]}}